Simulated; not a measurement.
{"formula": "La2Au", "space_group": "Cmc2_1", "property": "plasma frequency and Fermi velocity", "method": {"name": "r²SCAN", "program": "The DFT code and BoltzTraP2 26.3.1", "known_error": "In our tests on 28 metals, its plasma frequencies missed the measured ones by 13% in the median and were mostly too high, most of all in the magnets Fe and FeSn, at 1.7 and 2.6 times the measured."}, "notes": ["BoltzTraP2 interpolated the bands from 814 irreducible k-points. The sums over the Fermi surface are at 300 K, without spin–orbit coupling. The plasma frequency is Drude's, unscreened. All electrons are taken to have one mean free path λ, which isn't calculated. Correlations that make electrons heavier are left out.", "These are the figures of the magnetic order that is given, and can change much with that order."], "caution": "The crystal's structure or ground state is in some doubt; see the notes after the results.", "structure": {"cell": {"a": 4.041, "b": 13.273, "c": 7.208}, "sites": [["La", "4a", 0, 0.0211, 0], ["La", "4a", 0, 0.2921, 0.1949], ["Au", "4a", 0, 0.3829, 0.7718]], "relaxed_in": "r²SCAN", "starting_structure": "a calculated one from the Alexandria database"}, "values": {"plasma_frequency_eV": 2.69, "rms_fermi_velocity_1e5_m_per_s": 3.11, "resistivity_times_mean_free_path_1e-16_ohm_m2": 22.1, "lowest_plasma_frequency_eV": 2.22, "highest_plasma_frequency_eV": 3.34, "resistivity_times_mean_free_path_along_best_axis_1e-16_ohm_m2": 15.0, "resistivity_times_mean_free_path_along_worst_axis_1e-16_ohm_m2": 31.0}, "ground_state": {"method": "r²SCAN", "program": "dft", "energy_above_hull_meV_per_atom": 28, "magnetic_order": "antiferromagnetic"}, "notes_on_the_results": {"notes": ["The plasma frequency is 3.34 eV along a, 2.36 along c and 2.22 along b, with a root mean square of 2.69. On their own k-mesh, these sums have 0.92 states per eV and atom at the Fermi level.", "The resistivity times λ is 15.0 × 10⁻¹⁶ Ω m² along a, 27.3 along c and 31.0 along b, with a harmonic mean of 22.1.", "The remaining notes are on the crystal's structure and ground state.", "The crystal lies 28 meV per atom above another structure of this formula, one from the Materials Project in space group Pnma.", "Only some starts reach its moments, and DFT often gives such a metal moments that the real one lacks, so this one's may not be real."]}, "run_times": {"this_property": ["r²SCAN single point with band energies, 5 runs (6 atoms, 480 k-points, spin-polarised): from 46 s (bands at 320 k-points) to 92 s (bands at 814 k-points) on 16 vCPUs, summing to 5.6 min.", "BoltzTraP2, band interpolation and Boltzmann transport, 3 runs (6 atoms, 12 bands): from 4 s (112 irreducible k-points) to 5 s (814 irreducible k-points) on 4 vCPUs, summing to 13 s.", "Together these used 90 vCPU-minutes."]}}